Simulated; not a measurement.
{"formula": "NiV2Te6", "space_group": "C2/m", "property": "relaxed structure and formation energy", "method": {"name": "r²SCAN+rVV10", "program": "dft", "known_error": "On layered crystals in our tests, it missed measured formation enthalpies by 0.08 eV per atom and volumes by 1.9% on average. Its competing phases and elements may have used any of our builds. Put on one zero, their energies agreed within 0.13 meV per atom in nine of ten, but about one magnetic run in fifty ended in another state."}, "notes": ["The values with spin–orbit coupling rest on a further run, with no atom moved and the spins started along c. All the others leave it out.", "The hull is built from a list of measured and predicted phases of these elements, in the same method. Most of those were relaxed by a learned potential and then loosely by DFT, which in a few left the potential's cell as it was.", "In our tests the cohesive energies of 22 transition metals missed by 0.4 eV per atom on average, and a compound carries its elements' errors in proportion.", "The states at the Fermi level are averaged over about 0.1 eV.", "A label such as Te1 counts that element's sites, in the structure's order.", "The formation energy is relative to ferromagnetic fcc Ni, bcc V and trigonal Te.", "Our list of phases has no other structure of this formula, so none was compared.", "r²SCAN+rVV10 can give a metal moments that are too large, or that the real one lacks, and can choose the wrong order."], "caution": "Some of these results are doubtful; see the notes after them.", "structure": {"cell": {"a": 13.402, "b": 3.488, "c": 10.912, "beta": 117.54}, "sites": [["Ni", "2a", 0, 0, 0], ["V", "4i", 0.3274, 0, 0.7121], ["Te", "4i", 0, 0, 0.7718], ["Te", "4i", 0.2076, 0, 0.121], ["Te", "4i", 0.3382, 0, 0.4589]], "relaxed_in": "r²SCAN+rVV10", "before_relaxation": {"source": "a guess, made by putting other elements into a structure that a learned potential had relaxed, and scaling its cell", "space_group": "C2/m", "cell": {"a": 13.915, "b": 3.497, "c": 11.151, "beta": 119.38}, "sites": [["Ni", "2a", 0, 0, 0], ["V", "4i", 0.3321, 0, 0.7179], ["Te", "4i", 0.0003, 0, 0.7689], ["Te", "4i", 0.212, 0, 0.1248], ["Te", "4i", 0.3339, 0, 0.4611]]}}, "values": {"formation_energy_eV_per_atom": -0.265, "energy_above_hull_meV_per_atom": 181, "cohesive_energy_eV_per_atom": 3.58, "band_gap_eV": 0.0, "states_at_fermi_level_per_eV_per_atom": 0.32, "unenhanced_sommerfeld_coefficient_mJ_per_K2_per_mol_of_atoms": 0.77, "density_g_per_cm3": 6.8, "volume_Å3_per_atom": 25.13, "magnetic_order": "antiferromagnetic", "kind_of_order_is_decided_in_this_method": true, "net_moment_μB_per_formula_unit": 0.0, "formation_energy_with_spin_orbit_eV_per_atom": -0.262, "band_gap_with_spin_orbit_eV": 0.0, "states_at_fermi_level_with_spin_orbit_per_eV_per_atom": 0.35, "dimensions_of_bonding": 2, "is_polar": false, "nearest_neighbours_Å": {"Ni–Te": 2.47, "V–Te": 2.71}, "neighbours": {"Ni": "4 Te (2 at 2.47 and 2 at 2.49 Å) [NiTe₄ square]", "V": "7 Te at 2.71 to 2.83 Å", "Te1": "1 Ni at 2.49 Å and 2 V at 2.72 Å", "Te2": "1 Ni at 2.47 Å, 2 V at 2.71 Å and 1 Te at 3.27 Å", "Te3": "3 V (2 at 2.76 and 1 at 2.83 Å) and 1 Te at 3.27 Å"}, "shortest_distances_of_other_pairs_Å": {"Ni–V": 3.4, "Ni–Ni": 3.49, "V–V": 3.49}, "lowest_mixture_of_other_formulas": [{"formula": "VTe2", "space_group": "Pa-3", "share_of_atoms": 0.667, "formation_energy_eV_per_atom": -0.547, "structure_is_by_analogy": true}, {"formula": "NiTe2", "space_group": "P-3m1", "share_of_atoms": 0.333, "formation_energy_eV_per_atom": -0.245, "structure_is_from": "the Materials Project"}], "energy_above_that_mixture_meV_per_atom": 181}, "notes_on_the_results": {"notes": ["DFT reaches this structure both by itself and after a learned potential has taken the relaxation's first steps. No distortion of lower symmetry was looked for, except any that an order of spins or orbitals brings, so the crystal may be unstable against one.", "Through its 4 Te, Ni shares edges with 4 V. Through its 7 Te, V shares faces with 2 V, and edges with 2 Ni and 2 V.", "The strongest bonds, judged by their lengths, form layers, and the shortest contact between those is Te–Te at 3.75 Å.", "A non-collinear magnetic order, of which none was calculated, is likely to be lower."]}, "run_times": {"relaxation_and_ground_state": ["The learned potential PET-OMat, first guess at the structure, which DFT may not use (9 atoms): 12 s on 4 vCPUs (AMD EPYC).", "r²SCAN+rVV10 single point, 2 runs (9 atoms, 48 k-points, spin-polarised): 21 to 24 s each on 4 vCPUs (AMD EPYC).", "r²SCAN+rVV10 single point, 18 runs (light settings): from 7 s (9 atoms, 225 k-points) to 4.0 min (36 atoms, 60 k-points, spin-polarised) on 16 vCPUs (AMD EPYC), summing to 9.1 min.", "r²SCAN+rVV10 relaxation, 9 runs (spin-polarised): from 14 s (9 atoms, 81 k-points, 5 steps) to 3.5 min (36 atoms, 100 k-points, 5 steps) on 16 vCPUs (AMD EPYC), summing to 11 min.", "r²SCAN+rVV10 single point with band energies (18 atoms, 200 k-points, bands at 172 k-points, spin-polarised): 1.9 min on 16 vCPUs (AMD EPYC).", "r²SCAN+rVV10 single point with density of states (18 atoms, 70 k-points, 560-point k-mesh for the density of states, spin-polarised): 59 s on 16 vCPUs (AMD EPYC).", "r²SCAN+rVV10+SOC single point with density of states (18 atoms, 70 k-points, 560-point k-mesh for the density of states): 3.5 min on 16 vCPUs (AMD EPYC).", "Together these used 7.3 vCPU-hours."]}}